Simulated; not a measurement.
{"formula": "LaBiF6", "space_group": "Amm2", "property": "Raman spectrum", "method": {"name": "harmonic modes at Γ, from force constants, Born charges and Raman tensors by perturbation theory in r²SCAN, with Placzek's formula for a powder's areas at 532 nm and 300 K, off resonance", "program": "The DFT code, with our own scripts for the modes, their symmetries and their areas", "known_error": "In our tests on 40 insulators, half of 110 measured Raman lines were met within 1.4%, and nine in ten within 7%; none of those crystals had an imaginary mode at Γ."}, "notes": ["Strongest means of largest area. Widths aren't calculated, and a narrow line may stand taller.", "A mode whose frequency is imaginary or zero has no Raman strength.", "Only a few kinds of bond are examined in naming a mode's motion, so it may also stretch others.", "A negative frequency is an imaginary one.", "The vibrations are calculated without spin–orbit coupling, which can shift them with such heavy atoms.", "Stability away from Γ wasn't calculated.", "The remaining notes are on the crystal's structure and ground state.", "Without spin–orbit coupling, the gap in r²SCAN of a compound of Pb, Bi or Po can be far wider than the real one, as it is in PbTe and Bi₂Te₃.", "With spin–orbit coupling a gap in r²SCAN is usually too narrow, so it needn't be nearer the real one than the gap without."], "caution": "Some of these results are doubtful; see the notes after them.", "values": {"lines_allowed_by_symmetry": 21, "strongest_line_cm-1": null, "strongest_line_percent_of_area": null, "strongest_line_efficiency_1e-9_per_cm_per_sr": null, "total_efficiency_1e-9_per_cm_per_sr": null, "lines": [{"frequency_cm-1": -27, "symmetry": "B2", "area_percent_of_strongest": null, "kinetic_energy_and_motion": "Bi 53%, F 29%, La 17%; stretches Bi–F"}, {"frequency_cm-1": 53, "symmetry": "A1", "area_percent_of_strongest": null, "kinetic_energy_and_motion": "La 53%, Bi 39%"}, {"frequency_cm-1": 93, "symmetry": "B1", "area_percent_of_strongest": null, "kinetic_energy_and_motion": "F 71%, Bi 27%; stretches Bi–F"}, {"frequency_cm-1": 125, "symmetry": "B2", "area_percent_of_strongest": null, "kinetic_energy_and_motion": "F 59%, La 40%; stretches Bi–F"}, {"frequency_cm-1": 152, "symmetry": "B1", "area_percent_of_strongest": null, "kinetic_energy_and_motion": "F 77%, La 23%"}, {"frequency_cm-1": 168, "symmetry": "B1", "area_percent_of_strongest": null, "kinetic_energy_and_motion": "F 94%"}, {"frequency_cm-1": 179, "symmetry": "A1", "area_percent_of_strongest": null, "kinetic_energy_and_motion": "F 78%; stretches Bi–F"}, {"frequency_cm-1": 194, "symmetry": "B1", "area_percent_of_strongest": null, "kinetic_energy_and_motion": "F 81%, La 17%"}, {"frequency_cm-1": 200, "symmetry": "A2", "area_percent_of_strongest": null, "kinetic_energy_and_motion": "F 100%; stretches Bi–F"}, {"frequency_cm-1": 212, "symmetry": "B1", "area_percent_of_strongest": null, "kinetic_energy_and_motion": "F 83%"}, {"frequency_cm-1": 224, "symmetry": "A1", "area_percent_of_strongest": null, "kinetic_energy_and_motion": "F 93%"}, {"frequency_cm-1": 248, "symmetry": "B2", "area_percent_of_strongest": null, "kinetic_energy_and_motion": "F 89%"}, {"frequency_cm-1": 266, "symmetry": "B1", "area_percent_of_strongest": null, "kinetic_energy_and_motion": "F 92%; stretches Bi–F"}, {"frequency_cm-1": 279, "symmetry": "B1", "area_percent_of_strongest": null, "kinetic_energy_and_motion": "F 77%, La 17%"}, {"frequency_cm-1": 287, "symmetry": "B2", "area_percent_of_strongest": null, "kinetic_energy_and_motion": "F 98%; stretches Bi–F"}, {"frequency_cm-1": 317, "symmetry": "B2", "area_percent_of_strongest": null, "kinetic_energy_and_motion": "F 100%"}, {"frequency_cm-1": 320, "symmetry": "A2", "area_percent_of_strongest": null, "kinetic_energy_and_motion": "F 100%; stretches Bi–F"}, {"frequency_cm-1": 327, "symmetry": "A1", "area_percent_of_strongest": null, "kinetic_energy_and_motion": "F 99%; stretches Bi–F"}, {"frequency_cm-1": 359, "symmetry": "A1", "area_percent_of_strongest": null, "kinetic_energy_and_motion": "F 97%"}, {"frequency_cm-1": 366, "symmetry": "A1", "area_percent_of_strongest": null, "kinetic_energy_and_motion": "F 100%; stretches Bi–F"}, {"frequency_cm-1": 438, "symmetry": "A1", "area_percent_of_strongest": null, "kinetic_energy_and_motion": "F 100%; stretches Bi–F"}], "optical_modes_by_where_symmetry_allows_them": {"Raman": "2A2", "Raman and infrared": "7A1 + 7B1 + 5B2"}, "mean_electronic_permittivity": 3.04}, "structure": {"cell": {"a": 7.31, "b": 3.891, "c": 7.818}, "sites": [["La", "2a", 0, 0, 0], ["Bi", "2b", 0.5, 0, 0.4684], ["F", "2a", 0, 0, 0.6919], ["F", "2b", 0.5, 0, 0.752], ["F", "4c", 0.1796, 0, 0.3885], ["F", "4c", 0.3282, 0, 0.0594]], "relaxed_in": "r²SCAN", "starting_structure": "a calculated one, made by putting other elements into a structure from the Materials Project or the Crystallography Open Database and relaxing it with the learned potential PET-OMat"}, "ground_state": {"method": "r²SCAN", "program": "dft", "energy_above_hull_meV_per_atom": 22, "magnetic_order": "none"}, "notes_on_the_results": {"notes": ["By the unsettled areas, the line of largest area above 50 cm⁻¹, at 224 cm⁻¹ and of symmetry A1, has an efficiency of 39.8 × 10⁻⁹ per cm and steradian, and 22% of the area of all the transverse lines above 50 cm⁻¹. Together, they have 178 × 10⁻⁹ per cm and steradian.", "No strongest line or area counts as a value, since the structure is unstable as calculated.", "In the vibration at 224 cm⁻¹, with the largest move of an atom taken as 0.1 Å, the first-order changes of length include −0.05 to +0.08 Å for Bi–F (2.22 to 2.58 Å long, and changing most at 2.22) and −0.05 to +0.08 Å for La–F (2.41 to 2.50 Å long, and changing most at 2.41).", "For the three strongest lines by the unsettled areas, the sites with at least 15% of the kinetic energy are: F3 (55%) and F2 (16%) in the A1 line at 224 cm⁻¹; F3 (52%) and F4 (48%) in the A2 line at 320 cm⁻¹; F3 (68%) and F4 (21%) in the A1 line at 366 cm⁻¹. An element's sites are numbered in the structure's order.", "An imaginary frequency means that in r²SCAN the crystal would distort along that vibration. Moving the atoms along the vibration at 27i cm⁻¹ would lower the space group to Pm.", "Polar modes are given at their transverse frequencies, with only the Raman area that is scattered within about 15 cm⁻¹ of those. Their longitudinal and oblique waves scatter at other frequencies, up to 460 cm⁻¹, and are left out of the lines, the total and the shares."]}, "run_times": {"this_property": ["r²SCAN DFPT Γ-point phonons, permittivity and Born charges with their ground state (8 atoms, 108 k-points, further k-points of its own for the field's response): 18 s on 16 vCPUs (AMD EPYC).", "r²SCAN DFPT Raman tensors and χ⁽²⁾ with their ground state (8 atoms, 48 k-points, 108-point k-mesh for the density and further k-points of its own for the field's response): 26 s on 16 vCPUs (AMD EPYC).", "Together these used 12 vCPU-minutes."]}}